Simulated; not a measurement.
{"formula": "FeSe2", "space_group": "Pnnm", "property": "relaxed structure and ground state", "method": {"name": "r²SCAN0", "program": "dft", "in_general": "The crystal is relaxed with density functional theory in a plane-wave PAW code, using r²SCAN0, a hybrid of r²SCAN with a quarter of exact exchange, with spin. DFT starts from a learned potential's guess (PET-MAD or PET-OMat) where that lies near the starting structure, and from the starting structure too where the guess goes far. A few collinear magnetic orders are tried wherever a moment survives, and the relaxation keeps the starting symmetry unless such an order lowers it. All this is at 0 K, for perfectly ordered crystals, without zero-point energy, spin–orbit coupling, a Hubbard U or long-range dispersion forces. Here r²SCAN relaxes each crystal first and searches its magnetic orders. r²SCAN0 then relaxes it again on a coarser k-mesh, and its energy is corrected to the usual mesh by the change that r²SCAN shows between the two. In HSE06, where we tested it, that leaves an error of about 2 meV per atom in an insulator, and up to 20 in a metal. Where both functionals give a crystal no moments and a gap of over 0.15 eV, and r²SCAN shows that the coarser mesh displaces its structure, that is corrected in the same way.", "caveats": ["If this gap lies between the filled and the empty d levels of Fe, a hybrid may overstate it, since in pyrite HSE06 sets such levels over 1 eV farther apart than GW does (Zhang and Jiang, 2021, Front. Chem. 9, 747972)."]}, "structure": {"cell": {"a": 4.781, "b": 5.82, "c": 3.628}, "sites": [["Fe", "2a", 0, 0, 0], ["Se", "4g", 0.2003, 0.3778, 0]], "relaxed_in": "r²SCAN0", "starting_structure": "a measured one from the Crystallography Open Database", "before_relaxation": {"space_group": "Pnnm", "cell": {"a": 4.788, "b": 5.778, "c": 3.582}, "sites": [["Fe", "2a", 0, 0, 0], ["Se", "4g", 0.2148, 0.3692, 0]]}}, "values": {"volume_Å3_per_atom": 16.82, "density_g_per_cm3": 7.03, "formation_energy_eV_per_atom": -0.207, "band_gap_eV": 3.0, "least_direct_gap_eV": 3.54, "magnetic_order": "none"}, "measured": ["Measured at 198 K: a = 4.788 Å, b = 5.778 Å and c = 3.582 Å (Lavina et al., Crystals, 2018; COD 9017436). The relaxed volume is 1.9% larger. In the measured cell, the relaxed fractional coordinates put every atom within 0.09 Å of its measured place."], "notes_on_the_results": {"notes": ["Relaxed FeSe₂: space group Pnnm, 6 atoms in the primitive cell, 16.82 Å³ per atom, 7.03 g/cm³", "Neighbours: Fe has 6 Se (2 at 2.40 and 4 at 2.42 Å) [FeSe₆ octahedron, angles 83 to 97°]. Se has 1 Se at 2.39 Å and 3 Fe (1 at 2.40 and 2 at 2.42 Å). The shortest Fe–Fe distance is 3.63 Å.", "Formation energy: −0.207 eV per atom, from ferromagnetic bcc Fe (space group Im-3m) and trigonal Se (space group P3_121).", "Magnetism: no moments. No lower state with moments came from a search in r²SCAN, or from a start with high spins in r²SCAN0.", "r²SCAN had relaxed the crystal to 16.45 Å³ per atom.", "Band gap (r²SCAN0): 3.00 eV, indirect, from a point near k = (0.4, 0.02, 0.02) to a point near k = (0, 0.4, 0). The least direct gap is 3.54 eV, at a point near k = (0.4, 0.02, 0.02). If this gap lies between the filled and the empty d levels of Fe, a hybrid may overstate it, since in pyrite HSE06 sets such levels over 1 eV farther apart than GW does (Zhang and Jiang, 2021, Front. Chem. 9, 747972). On this structure r²SCAN's gap is 0.85 eV, from a point near k = (0.4, 0.02, 0.02) to the zone-boundary point k = (0, 0.5, 0.5), and its least direct gap is 1.36 eV. Here k is in the reciprocal axes of the conventional cell."]}, "run_times": {"this_calculation": ["r²SCAN single point, 13 runs: from 3 s (6 atoms, 120 k-points, light settings) to 18 s (12 atoms, 144 k-points, spin-polarised, light settings) on 4 vCPUs (AMD EPYC), summing to 1.9 min.", "r²SCAN single point, 3 runs (spin-polarised): from 5 s (12 atoms, 150 k-points, light settings) to 9 s (6 atoms, 756 k-points) on 16 vCPUs (AMD EPYC), summing to 21 s.", "r²SCAN relaxation (6 atoms, 200 k-points, 6 steps): 7 s on 4 vCPUs (AMD EPYC).", "r²SCAN relaxation (6 atoms, 320 k-points, spin-polarised, 7 steps): 21 s on 16 vCPUs (AMD EPYC).", "r²SCAN0 single point, 3 runs (6 atoms): from 8 s (72 k-points) to 28 s (72 k-points, spin-polarised) on 16 vCPUs, summing to 47 s.", "r²SCAN0 single point, 2 runs (6 atoms, 72 k-points): 19 s and 75 s (spin-polarised) on 16 vCPUs (AMD EPYC).", "PBEsol+U single point, 6 runs (6 atoms, 36 k-points, spin-polarised): 3 to 6 s each on 4 vCPUs (AMD EPYC), summing to 26 s.", "PBEsol+U search for the lowest filling of the orbitals (6 atoms, 36 k-points, spin-polarised, light settings): 40 s on 4 vCPUs (AMD EPYC).", "r²SCAN0 relaxation (6 atoms, 72 k-points, 6 steps): 47 s on 16 vCPUs (Intel Xeon).", "r²SCAN single point with band energies, 4 runs (6 atoms, 224 k-points): from 5 s (bands at 15 k-points) to 15 s (bands at 223 k-points) on 4 vCPUs, summing to 35 s.", "r²SCAN0 single point with band energies (6 atoms, 180 k-points, bands at 10 k-points): 25 s on 16 vCPUs (AMD EPYC).", "Together these used 83 vCPU-minutes."]}}